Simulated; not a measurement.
{"formula": "Sr3Ga2Sb4", "space_group": "C2/c", "property": "band gap", "method": {"name": "HSE06, without phonons or spin–orbit coupling, but for the values that name the coupling", "program": "dft", "known_error": "In our tests on 27 semiconductors to which it gave under 1 eV, HSE06 missed the measured gap by 0.2 eV on average."}, "notes": ["HSE06's band edges were sought on its k-mesh, at points where the ground state's bands lie at or near their edges, and where its own levels pointed to a narrower gap. So a place that symmetry doesn't fix is usually taken from those bands, and is only rough.", "The change that spin–orbit coupling makes to the gap is from HSE06 made self-consistent with it.", "In our tests on 16 gaps under 4 eV, HSE06 with the coupling was 0.2 eV narrower than measured on average, and it can be 1 eV narrower in an ionic crystal.", "Coordinates of k are in the reciprocal axes of the conventional cell."], "values": {"band_gap_eV": 0.5, "gap_type": "indirect", "valence_top_at": "Γ", "conduction_bottom_at": "near k = (0.36, 0, −0.02)", "least_direct_gap_eV": 0.61, "least_direct_gap_at": "Γ", "band_gap_with_spin_orbit_eV": 0.39, "least_direct_gap_with_spin_orbit_eV": 0.5}, "structure": {"cell": {"a": 14.378, "b": 11.261, "c": 7.182, "beta": 91.87}, "sites": [["Sr", "4e", 0, 0.103, 0.25], ["Sr", "8f", 0.1221, 0.3758, 0.9815], ["Ga", "8f", 0.204, 0.1182, 0.5832], ["Sb", "8f", 0.1161, 0.3259, 0.4834], ["Sb", "8f", 0.1536, 0.0887, 0.9312]], "relaxed_in": "r²SCAN+rVV10", "starting_structure": "a calculated one from the Alexandria database"}, "ground_state": {"method": "r²SCAN+rVV10", "program": "dft", "energy_above_hull_meV_per_atom": 37, "band_gap_eV": 0.3, "band_gap_with_spin_orbit_eV": 0.21, "magnetic_order": "none"}, "notes_on_the_results": {"notes": ["At their nearest, the two edges' k-points lie 0.16 Å⁻¹ apart.", "The coupling changes the ground state's gap by at most a third, and on average narrows its direct gaps by under a third of the least one, so the bands are taken not to be inverted by it."]}, "run_times": {"this_property": ["HSE06 single point with band energies, 7 runs (18 atoms): from 24 s (18 k-points, bands at 5 k-points) to 50 s (18 k-points, bands at 15 k-points) on 32 vCPUs (AMD EPYC), summing to 4.3 min.", "HSE06 single point with band energies, 2 runs (18 atoms, 9 k-points): 29 s (bands at 7 k-points) and 30 s (bands at 5 k-points) on 16 vCPUs (AMD EPYC).", "HSE06+SOC single point with band energies, 2 runs (18 atoms, 18 k-points): 2.5 min (bands at 2 k-points) and 3.3 min (bands at 5 k-points) on 32 vCPUs (AMD EPYC).", "Together these used 5.6 vCPU-hours."]}}